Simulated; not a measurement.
{"series": "Decomposition of Co(CO)3(L) in the gas", "what_changes": "the ligand L", "about": "These values are gathered from the members' own records, and the series may have further members that aren't given here. A pair of members is compared in the methods that have both. The methods disagree on it if two put it in opposite orders, each by more than any stated margin, and it's otherwise too close to tell if one is within that margin. Signs are counted likewise. A percentage is null where the mean size is within the margin. Agreement between methods doesn't show that they're right.", "quantities": [{"quantity": "log10 of the forward rate per second of the first step of decomposition, or of a ceiling on it, at 300 °C", "methods_and_checks": ["Single points in Gaussian bases in the DFT code, on PBE0-D3(BJ) structures, for the single steps that a search with the learned potential OrbMol-v2 found likeliest. Saddles have transition-state theory's rates, and bonds that break without one a ceiling, from rejoining at every collision. The rates are for 10 Pa of the vapour in 100 Pa of N2, and are forward ones alone, so less is lost where the products rejoin. Surfaces, chains and routes of several steps aren't counted, and can be far faster. Against 5 measured rates of silanes' and aluminium alkyls' eliminations at high pressure, the rates were off by a mean factor of 18.1 in ωB97M-V, 19.8 in PBE0-D3(BJ) and 86.0 in r²SCAN-D4. As free-energy barriers, in ωB97M-V, 8 differences between them of over 0.2 eV (0.68 on average) were 29% off, and 100% had the right sign. So ωB97M-V missed our pass mark (tenfold, with differences under 50% off and 85% right in sign). No transition metal's rate was checked, nor the slowing at low pressure."], "members": [{"member": "Co(CH2CHCH2)(CO)3", "note": "In ωB97M-V at 300 °C the fastest is Co(CH2CHCH2)(CO)3 → Co(CH2CHCH2)(CO)2 + CO, which has only a ceiling. It's for single molecules, with no oligomer counted. Its own record has doubts.", "ωB97M-V": 6.3, "PBE0-D3(BJ)": 5.8, "r²SCAN-D4": 4.9, "ωB97M(2)": 3.6, "CCSD(T)": 5.7}, {"member": "Co(CO)3(NO)", "note": "In ωB97M-V at 300 °C the fastest is Co(CO)3(NO) → Co(CO)2(NO) + CO, which has only a ceiling. It's for single molecules, with no oligomer counted. Its own record has doubts.", "ωB97M-V": 4.5, "PBE0-D3(BJ)": 3.2, "r²SCAN-D4": 0.6, "ωB97M(2)": -5.6}], "agreement": {"margin": 0.5, "all methods": {"on_each_member's_sign": {"agree": 1, "disagree": 1}, "on_each_pair's_order": {"agree": 1, "disagree": 0}}, "PBE0-D3(BJ) against ωB97M-V": {"on_each_member's_sign": {"agree": 2, "disagree": 0}, "on_each_pair's_order": {"agree": 1, "disagree": 0}, "mean_difference": -0.9, "mean_absolute_difference_as_percent_of_the_mean_size": 16.7, "mean_absolute_difference_in_changes_between_members_as_percent_of_their_mean_size": 44.4}, "r²SCAN-D4 against ωB97M-V": {"on_each_member's_sign": {"agree": 2, "disagree": 0}, "on_each_pair's_order": {"agree": 1, "disagree": 0}, "mean_difference": -2.65, "mean_absolute_difference_as_percent_of_the_mean_size": 49.1, "mean_absolute_difference_in_changes_between_members_as_percent_of_their_mean_size": 138.9}, "ωB97M(2) against ωB97M-V": {"on_each_member's_sign": {"agree": 1, "disagree": 1}, "on_each_pair's_order": {"agree": 1, "disagree": 0}, "mean_difference": -6.4, "mean_absolute_difference_as_percent_of_the_mean_size": 118.5, "mean_absolute_difference_in_changes_between_members_as_percent_of_their_mean_size": 411.1}}}]}